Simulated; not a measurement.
{"formula": "Zr5InSn3", "space_group": "P6_3/mcm", "property": "electric field gradients and quadrupole couplings", "method": {"name": "r²SCAN", "program": "dft", "known_error": "In our tests on 74 crystals, 83 quadrupole couplings of various elements lay typically 10% from the measured ones, and within 25% four times in five, though small ones can be far off."}, "notes": ["The gradients are for atoms at rest. Vzz is the tensor's principal value of largest size. A coupling is the size of eQVzz/h, for the isotope's tabulated quadrupole moment Q (Stone, IAEA, INDC(NDS)-0833, 2021). A site's number counts its element's sites in the structure's order.", "Spin–orbit coupling is left out, which can move the gradients at and beside In and Sn. In our tests it moved some heavy elements' by next to nothing, and Bi's in Bi₂Se₃ by over half."], "caution": "Some of these results are doubtful; see the notes after them.", "structure": {"cell": {"a": 8.799, "c": 5.961}, "sites": [["Zr", "4d", "1/3", "2/3", 0], ["Zr", "6g", 0.2808, 0, 0.25], ["In", "2b", 0, 0, 0], ["Sn", "6g", 0.6169, 0, 0.25]], "relaxed_in": "r²SCAN", "starting_structure": "a guess, made by putting other elements into another crystal's structure, and relaxing or resizing it with learned potentials"}, "values": {"sites": {"Zr1": {"Vzz_1e21_V_per_m2": 0.73, "asymmetry": 0.0, "isotope": "91Zr", "quadrupole_coupling_size_MHz": 3.1, "highest_NQR_line_MHz": 0.93}, "Zr2": {"Vzz_1e21_V_per_m2": 1.06, "asymmetry": 0.88, "isotope": "91Zr", "quadrupole_coupling_size_MHz": 4.5, "highest_NQR_line_MHz": 1.21}, "In": {"Vzz_1e21_V_per_m2": 5.44, "asymmetry": 0.0, "Vzz_axis": "along c (towards a neighbouring In)", "isotope": "115In", "quadrupole_coupling_size_MHz": 101, "highest_NQR_line_MHz": 16.9}, "Sn": {"Vzz_1e21_V_per_m2": -6.4, "asymmetry": 0.83}}}, "ground_state": {"method": "r²SCAN", "program": "dft", "energy_above_hull_meV_per_atom": 0, "magnetic_order": "none"}, "notes_on_the_results": {"notes": ["By Löwdin's projections, In's p orbital along the axis of Vzz holds 0.72 electrons, and the two across it 0.81 each on average. These counts move charge from anions to cations, so they compare only between sites with like neighbours, and to about 0.03 electron. In our tests an imbalance of under 0.2 electron followed the gradient poorly.", "At Zr1, Zr2 and Sn, a coarser mesh of k-points may change the gradient by up to a quarter, or by 0.04 × 10²¹ V/m² where it is small.", "Where the asymmetry is near 1, Vzz's sign and axis say little."]}, "run_times": {"this_property": ["r²SCAN single point with electric field gradients, 2 runs (18 atoms): 15 s (324 k-points) and 18 s (704 k-points) on 16 vCPUs (AMD EPYC).", "r²SCAN single point (18 atoms, 324 k-points): 21 s on 16 vCPUs (AMD EPYC).", "Together these used 14 vCPU-minutes."]}}